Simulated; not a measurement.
{"formula": "Gd2ZnPo2O6(SO4)2", "space_group": "P-1", "property": "effective masses", "method": {"name": "r²SCAN without spin–orbit coupling or phonons, as the bare bands' conductivity masses, averaged over each edge's carriers at 300 K", "program": "The DFT code and BoltzTraP2 26.3.1"}, "notes": ["A carrier's mass is the harmonic mean over directions.", "The distance to the next band is the least at one k-point, among the states within 0.1 eV of the edge.", "Spin–orbit coupling on its heavy atoms can change the masses markedly.", "The moments are held in their order, which a real crystal may have lost at 300 K. Another order, even of nearly the same energy, can halve or double a heavy mass.", "Values are capped at 50 mₑ. A heavier mass is only rough, and the interpolation's noise can make it far too light.", "Coordinates of k are in the reciprocal axes of the conventional cell.", "The remaining notes are on the crystal's structure and ground state.", "Nearly all the compounds of Po from which the hull is built are copies of like elements' compounds, so a missing competing phase is likelier than usual.", "Without spin–orbit coupling, the gap in r²SCAN of a compound of Pb, Bi or Po can be far wider than the real one, as it is in PbTe and Bi₂Te₃.", "With spin–orbit coupling a gap in r²SCAN is usually too narrow, so it needn't be nearer the real one than the gap without.", "r²SCAN can choose the wrong magnetic order, or give one to a crystal that really has none."], "caution": "Some of these results are doubtful; see the notes after them.", "structure": {"cell": {"a": 5.329, "b": 7.92, "c": 8.123, "alpha": 62, "beta": 73.1, "gamma": 83.75}, "sites": [["Gd", "2i", 0.0633, 0.256, 0.5189], ["Zn", "1a", 0, 0, 0], ["Po", "2i", 0.5111, 0.7325, 0.1372], ["S", "2i", 0.2602, 0.7498, 0.7554], ["O", "2i", 0.1558, 0.5821, 0.7586], ["O", "2i", 0.1424, 0.7583, 0.9399], ["O", "2i", 0.186, 0.9189, 0.5929], ["O", "2i", 0.2608, 0.9416, 0.153], ["O", "2i", 0.2479, 0.5591, 0.3843], ["O", "2i", 0.2625, 0.1913, 0.7498], ["O", "2i", 0.4532, 0.2622, 0.2736]], "relaxed_in": "r²SCAN", "starting_structure": "a guess, made by putting other elements into another crystal's structure, with its cell estimated from like compounds, by learned potentials and a fit to DFT's volumes"}, "values": {"electron_mass_mₑ": "over 50", "electron_masses_by_direction_mₑ": {"at 19° from [11−1]": 42, "at 7° from [1−11]": "over 50", "at 7° from [1−1−1]": "over 50"}, "electron_density_of_states_mass_mₑ": 22, "effective_density_of_conduction_states_at_300_K_per_cm3": 2.6e+21, "conduction_bottom_at": "zone-boundary point k = (0.5, −0.5, 0)", "distance_to_the_next_conduction_band_of_its_spin_eV": 0.0, "hole_mass_mₑ": 5.2, "hole_masses_by_direction_mₑ": {"along a": 1.9, "at 11° from [01−1]": 26, "at 9° from [1−1−1]": "over 50"}, "hole_density_of_states_mass_mₑ": 8.9, "effective_density_of_valence_states_at_300_K_per_cm3": 6.6e+20, "valence_top_at": "zone-boundary point k = (0, 0.5, 0.5)", "distance_to_the_next_valence_band_of_its_spin_eV": 0.62}, "ground_state": {"method": "r²SCAN", "program": "dft", "energy_above_hull_meV_per_atom": 0, "magnetic_order": "antiferromagnetic", "kind_of_order_is_decided_in_this_method": false}, "notes_on_the_results": {"notes": ["Electrons, whose edge lies at the zone-boundary point k = (0.5, −0.5, 0): 42.1 mₑ at 19° from [11−1], 61 at 7° from [1−11] and 230 at 7° from [1−1−1], with a harmonic mean of 67. Their density-of-states mass, with all bands and valleys, is 22.3 mₑ. At the edge's own wavevector, the next band of its spin lies 0.04 eV higher. Among the states within 0.1 eV of the edge, that vertical distance falls to zero.", "Holes, whose edge lies at the zone-boundary point k = (0, 0.5, 0.5): 1.87 mₑ along a, 26.5 at 11° from [01−1] and 600 at 9° from [1−1−1], with a harmonic mean of 5.22. Their density-of-states mass, with all bands and valleys, is 8.88 mₑ. At the edge's own wavevector, the next band of its spin lies 0.69 eV lower. Among the states within 0.1 eV of the edge, that vertical distance falls to about 0.62 eV.", "The conduction bottom is probably gadolinium's empty 4f level, as it chiefly was in 161 of the 162 similar crystals with such heavy electrons whose edges we analysed. The electrons' masses then depend strongly on where that level falls, and in one repeat a second code's was nearly three times as heavy.", "A check of the slopes at some points suggests that the interpolation makes the electrons about 10% too heavy.", "The remaining notes are on the crystal's structure and ground state.", "The magnetic order is undecided, since the lowest states are too close to rank with confidence."], "on_the_method": {"known_error": "We have no test on magnets or on bands as narrow as its electrons' and holes', whose masses depend strongly on the functional, and whose real carriers often hop as small polarons."}}, "run_times": {"this_property": ["r²SCAN single point with band energies, 5 runs (21 atoms, 140 k-points, spin-polarised): from 69 s (bands at 7 k-points) to 7.6 min (bands at 320 k-points) on 16 vCPUs, summing to 19 min.", "BoltzTraP2, band interpolation and Boltzmann transport (21 atoms, 20 bands, 369 irreducible k-points): 15 s on 4 vCPUs (AMD EPYC).", "Together these used 5.0 vCPU-hours."]}}